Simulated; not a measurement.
{"defect": "a vacancy of O", "passivant": "2 F", "place": "0.3 Å into the orthorhombic HfO₂ from interface 1, orthorhombic HfO₂(100) under amorphous SiO₂", "stack": "orthorhombic HfO₂(100) on amorphous SiO₂", "series": ["the passivants of one O vacancy (at O233, a vacancy of O) in a stack of orthorhombic HfO₂(100) on amorphous SiO₂, by the passivant", "2 F, at the vacancy that O233 leaves in a stack of orthorhombic HfO₂(100) on amorphous SiO₂, and in stacks of the same bonding, by the share of Zr among Hf and Zr"], "model": "The clean cell has 261 atoms and is 11.3 × 11.3 Å in the plane. It repeats 13 Å of orthorhombic HfO₂ and 13 Å of amorphous SiO₂, with no vacuum. The periodic stack has 13 Å of orthorhombic HfO₂(100), at its own lattice, and 13 Å of amorphous SiO₂, with two abrupt interfaces and no hydrogen. The crystal's longest axis is normal to the interfaces, so it is polarised along them, and not across them. The glass was melted and quenched between the crystal's faces, with springs to keep the crystal whole, on the learned potential NEP89, and then annealed on the learned potential PET-MAD, while a restraint kept the layers from polarising along the normal. This one was chosen from 8 that r²SCAN relaxed, by their energies, gaps, built-in fields and odd coordinations. r²SCAN aged it by keeping whichever of 210 local disturbances lowered it, and relaxed its atoms and its period. It is one model of many possible local structures.", "method": "Plane-wave PAW DFT in our DFT code, with waves that fade out about a cutoff of 510 eV and end at 561, the one k-point (¼, ¼, ¼) and 0.01 eV of Gaussian smearing. The meta-GGA r²SCAN and the screened hybrid HSE06 each relaxed all the atoms, at a fixed lattice. The learned potential PET-MAD, which knows no charge, relaxed 42 starts of the bare defect and 56 with the passivant, and proposed their forms. Rough neutral single points, and then the relaxed states' orbitals, suggested which charges could be stable with the Fermi level between about -0.6 and 6.9 eV on HSE06's scale below. No charge past ±4 was tried, nor past ±2 in a cell that differs from the clean one only by an O atom or an added H. r²SCAN relaxed the likeliest forms, and any that were built by rule, with the charge +2, +1, 0, −1 or −2 when bare and +2, +1 or 0 with the passivant. In each charge that the bare defect or the passivated one held, it also relaxed any new form among the lowest two that another learned potential found from those forms and 32 or more distortions. For the bare and the passivated defect that search had two rounds, whose starts and forms are counted together, repeats included. The second had more and other distortions, and handed up to twice as many forms to r²SCAN. HSE06 relaxed the lowest of them, and further starts. Each charge's lowest state was then solved again with a free spin and a search for lower electronic states. A charge counts only if it stays at the defect, and its periodic images are removed by this study's own solution of Komsa and Pasquarello's model for layered dielectrics. The single points are only of the charges that HSE06 holds. So small a cell can't show a shallow level. A layer's band edges are calculated apart, in the same functional on a k-mesh, and lined up by the potential at its inner atoms. They are the bulk material's, and lack a thin layer's confinement, though a monolayer's are those of the lone sheet. A crystal's have r²SCAN's shift from spin–orbit coupling, which nothing else has, and a glass's lie in the tails of its bands. No energy has vibrations or temperature.", "known_errors": "Against 10 measured activation energies of H₂'s reaction with dangling bonds and of the H's loss, with zero-point terms, HSE06 was 0.35 eV off on average (16% of their size). That missed our marks, but beat predicting no change between like cases. The others' mean misses were: HISS 0.36 eV (17%), r²SCAN 0.39 eV (18%). At the Si and Ge of a channel, its barriers counted from H₂ in the gas were on average 0.33 eV too low (21%), and its energies to free an H atom 0.48 eV too high (18%). Some of the measured barriers count from H₂ dissolved in the oxide, which could move that first error by 0.1 eV (6%) either way. Those are all in Si, SiGe, SiC or SiO₂, and no other material's, passivant's or step's energy was checked. r²SCAN's anharmonic X–H stretches were on average 2.6% from 12 measured ones, some of them on free surfaces. That failed our check, as it did no better between like cases than predicting no change. Against 10 measured levels of dangling bonds at Si and SiC under SiO₂, HSE06 was 0.58 eV off on average (28% of the gap). That failed our check, as it did no better between like cases than predicting no change. On Si its +1/0 levels were on average 0.31 eV too low (28%), and its 0/−1 levels 0.13 eV too high (12%). On SiC those of a C adatom over a second-layer C, which may not be the measured centre, were 2.01 eV too high (62%). Against 46 measured levels of main-group defects in bulk crystals, placed in the middle of such stacks' channels, HSE06 gave a value for 43, and was 0.13 eV off on average (7% of the gap). That missed our marks, but beat predicting no change between like cases. Against 24 measured levels of transition metals placed likewise, HSE06 was 0.18 eV off on average (13% of the gap). That passed our check. Against 9 measured levels in insulators, which are less surely assigned, HSE06 gave a value for 7, and was 0.54 eV off on average (8% of the insulator's calculated gap), mostly too low. That missed our marks, but beat predicting no change between like cases. Against 36 measured valence offsets at insulators, HSE06 was 0.73 eV off on average (36% of their size), mostly too low. That missed our marks, but beat predicting no change between like cases. HSE06's isotropic hyperfine couplings were a median of 22% from 9 measured ones. That missed our marks, but beat predicting no change between like cases. This stack's HSE06 barrier for holes from orthorhombic HfO₂ into amorphous SiO₂, as a mean over its interfaces, is 0.52 eV (52%) under the median of 2 laboratories' measurements. A 4×4 k-mesh moved r²SCAN's formation energies of seven defects by up to 0.03 eV (about 1%) in a stack on Si that is 12 Å wide, and a Si vacancy's by 0.18 eV (about 5%) in one of 11 Å. The search for forms had one round unless the method says two, and it can miss a lower one, above all in a glass. After one round, a harder search put some charge over 0.1 eV lower in r²SCAN in 18 of 70 random defects, by 0.55 eV on average (19% of those formation energies) and up to 1.3. After two, a third round did so in 8 of 50 others, by 0.47 eV on average (23% of those formation energies) and up to 1.0. A state with fewer than two unpaired electrons had our DFT code's light search for lower electronic states, and its standard one lowered none of 180 such states. In 139 defects, VASP's r²SCAN levels on the same structures differed by 0.02 eV on average (0.8% of the first layer's HSE06 gap). In 73 cases drawn at random, a wider search from another seed found a passivated form over 0.1 eV lower in r²SCAN for 21, by up to 3.44 eV (74% of its binding energy). In 69 cases, VASP's r²SCAN binding energy on the same structures differed by 0.03 eV on average (0.5%).", "notes": ["No binding energy is given at the valence edge in HSE06, HISS and r²SCAN. There the passivated cell alone has put two holes into a further bond between the stack's own O atoms, as the oxides of Hf and In can by themselves, so that gain would pass for the passivant's doing. The two cells' effects on the gap may differ for the same reason.", "The lone interstitial: In HSE06's charge −1 it brings the new bond Si167–F262. Charge +1 is lower in part of the gap, with holes in a new bond between two of the stack's anions beside the F.", "Bare: In HSE06 these atoms have left their sites in the clean stack, by up to 1.6 Å: in charge +1, Si169. The energies and levels of such a charge include that rearrangement.", "With the passivant: In HSE06's charge +2 the stack's own anions have bonded to each other (O98–O243), which takes two holes. A level that makes such a bond may be the stack's own, and the search reaches it beside only some defects.", "With the passivant: The defect may have further levels in its own layer's wider gap, since a charge whose orbital lies in the bands of orthorhombic HfO₂ can't be kept on it here."], "conventions": "Edges, levels and orbitals count from each functional's own valence edge of orthorhombic HfO₂, where that layer comes nearest to the bare defect, though a lone interstitial inside that layer counts from the edge at its own place. A built-in field makes that edge vary with depth, which moves any energy that changes the charge. A binding energy is what it takes to remove the passivant, and a reaction energy is negative where passivation gives energy off. An energy at an edge or at mid-gap has the Fermi level there in orthorhombic HfO₂, and each defect in its lowest held charge. Atoms keep their numbers in the clean stack, added ones follow those, and z runs across the layers. Each near atom is at its periodic image nearest the defect, so a bond may cross the cell's edge. An IAO charge is an atom's charge in our DFT code's intrinsic atomic orbitals.", "band_edges_eV": {"HSE06": {"orthorhombic HfO₂": {"valence": 0.0, "conduction": 6.03}, "amorphous SiO₂": {"valence": -0.56, "conduction": 6.91}}, "HISS": {"orthorhombic HfO₂": {"valence": 0.0, "conduction": 6.91}, "amorphous SiO₂": {"valence": -0.6, "conduction": 7.94}}, "TASK": {"orthorhombic HfO₂": {"valence": 0.0, "conduction": 5.81}, "amorphous SiO₂": {"valence": -0.56, "conduction": 7.94}}, "r²SCAN": {"orthorhombic HfO₂": {"valence": 0.0, "conduction": 4.89}, "amorphous SiO₂": {"valence": -0.49, "conduction": 5.87}}, "G₀W₀ from HSE06, in the bulk crystal, on HSE06's scale, with no like correction to the defect's levels": {"known_error": "G₀W₀'s edges aren't shown to be better than the hybrids'. It has no vertex terms or vibrations, its gap of Si is 1.41 eV, or 26% over the 1.12 measured at room temperature, and a start from r²SCAN made seven crystals' gaps 6 to 15% narrower.", "orthorhombic HfO₂": {"valence": -0.82, "conduction": 6.08}}}, "binding_energy_eV": {"against 2 free F atoms": {"with both in charge +2": {"HSE06": 5.74, "HISS": 5.9, "r²SCAN": 6.27}, "with both in charge +1": {"HSE06": 8.65, "HISS": 8.89, "r²SCAN": 9.26}, "with both in charge 0": {"HSE06": 10.35, "HISS": 10.76, "r²SCAN": 10.94}, "at mid-gap": {"HSE06": 8.84, "HISS": 8.76, "r²SCAN": 9.94}, "at the conduction edge": {"HSE06": 8.47, "HISS": 8.55, "r²SCAN": 9.69}}, "against 2 separate atoms of interstitial F, as found at one place 6.0 Å into the amorphous SiO₂": {"at mid-gap, with that as the fluoride ion": {"HSE06": 4.97, "r²SCAN": 5.08}, "at the conduction edge, with that as the fluoride ion": {"HSE06": -1.44, "r²SCAN": -0.05}}}, "reaction_energy_at_mid-gap_eV": {"exchanging atoms with F₂ molecules": {"HSE06": -7.29, "HISS": -7.46, "r²SCAN": -8.22}, "from 2 HF, giving off H₂": {"HSE06": -1.48, "HISS": -1.38, "r²SCAN": -2.59}}, "effect on the gap of orthorhombic HfO₂": {"bare, it has a deep level in the gap; with the passivant, it has a deep level in the gap": ["HSE06", "HISS", "TASK", "r²SCAN"]}, "lowest_held_charges_as_the_Fermi_level_rises_through_that_gap": {"bare": {"HSE06": ["+2", "0", "−1", "−2"], "HISS": ["+2", "0", "−1", "−2"], "TASK": ["+2", "0", "−2"], "r²SCAN": ["+2", "0", "−1", "−2"]}, "passivated": {"HSE06": ["+2", "0"], "HISS": ["+2", "0"], "TASK": ["+2", "0"], "r²SCAN": ["+2", "0"]}}, "charge_transition_levels_eV": {"bare": {"+2/+1, which are never the lowest together in HSE06": {"HSE06": 4.68, "HISS": 5.34, "TASK": 4.38, "r²SCAN": 3.72}, "+2/0": {"HSE06": 3.77, "HISS": 4.46, "TASK": 3.38, "r²SCAN": 2.94}, "+1/0, which are never the lowest together in HSE06": {"HSE06": 2.86, "HISS": 3.57, "TASK": 2.38, "r²SCAN": 2.17}, "0/−1": {"HSE06": 5.04, "HISS": 5.74, "TASK": 4.66, "r²SCAN": 4.18}, "−1/−2": {"HSE06": 5.13, "HISS": 5.87, "TASK": 4.61, "r²SCAN": 4.34}}, "passivated": {"+2/+1, which are never the lowest together in HSE06": {"HSE06": 1.76, "HISS": 2.35, "TASK": 0.67, "r²SCAN": 0.73}, "+2/0": {"HSE06": 1.46, "HISS": 2.03, "TASK": 0.52, "r²SCAN": 0.61}, "+1/0, which are never the lowest together in HSE06": {"HSE06": 1.16, "HISS": 1.7, "TASK": 0.37, "r²SCAN": 0.49}}}, "agreement_of_the_functionals": {"spread_of_the_binding_energy_at_mid-gap": "1.18 eV, or 13% of HSE06's binding energy", "all_give_the_reaction_with_the_elements_one_sign": true}, "bare_at_mid-gap_in_HSE06": [{"charge": "+2", "net_spin_moment_mu_B": 0, "atoms": [{"atom": "Si169", "bonds_angstrom": {"O254": 1.568, "O214": 1.615, "O135": 1.621, "O242": 1.695}, "bond_angles_degrees": [99.1, 102.6, 103.3, 109.1, 110.6, 128.2], "iao_charge": 1.76, "iao_charge_in_the_clean_stack": 1.78}, {"atom": "Hf46", "bonds_angstrom": {"O243": 1.918, "O121": 2.0, "O225": 2.026, "O117": 2.029, "O98": 2.252, "O103": 2.535}, "iao_charge": 1.54, "iao_charge_in_the_clean_stack": 1.56}, {"atom": "Hf44", "bonds_angstrom": {"O97": 1.979, "O250": 1.992, "O126": 2.047, "O103": 2.096, "O119": 2.212, "O242": 2.496}, "iao_charge": 1.6, "iao_charge_in_the_clean_stack": 1.58}, {"atom": "Hf45", "bonds_angstrom": {"O137": 1.911, "O127": 2.049, "O100": 2.062, "O134": 2.096, "O117": 2.1, "O101": 2.214}, "iao_charge": 1.51, "iao_charge_in_the_clean_stack": 1.51}, {"atom": "O225", "bonds_angstrom": {"Si177": 1.637, "Hf46": 2.026}, "bond_angles_degrees": [120.9], "iao_charge": -0.87, "iao_charge_in_the_clean_stack": -0.85}, {"atom": "Hf50", "bonds_angstrom": {"O127": 1.945, "O119": 1.994, "O196": 2.023, "O105": 2.094, "O214": 2.165, "O242": 2.645, "O92": 2.703}, "iao_charge": 1.58, "iao_charge_in_the_clean_stack": 1.58}, {"atom": "O135", "bonds_angstrom": {"Si169": 1.621, "Si159": 1.664}, "bond_angles_degrees": [124.4], "iao_charge": -0.9, "iao_charge_in_the_clean_stack": -0.88}], "distances_across_the_defect_angstrom": {"Si169–Hf44": 3.73, "Hf46–Hf44": 4.01, "Si169–Hf46": 4.52}, "new_bonds_angstrom": {"Hf50–O92": 2.7, "O135–Si169": 1.62}, "broken_bonds_angstrom": {"Hf45–O225": 2.94, "Hf50–O135": 2.98}, "largest_move_of_a_host_atom_angstrom": {"within 5 Å": 1.04, "beyond": 0.33}, "localised_orbitals": [{"eV": 5.7, "spin": "both", "filling": 0.0, "share_on_the_near_atoms": 0.44, "largest_shares": {"Hf44": 0.19, "Hf46": 0.06, "O103": 0.04, "Hf39": 0.04}}], "included_correction_for_periodic_images_eV": 0.14}], "passivated_in_HSE06": [{"charge": "+2", "net_spin_moment_mu_B": 0, "atoms": [{"atom": "F262", "bonds_angstrom": {"Hf46": 1.929}, "iao_charge": -0.5}, {"atom": "F263", "bonds_angstrom": {"Hf46": 2.058, "Hf44": 2.071}, "bond_angles_degrees": [112.3], "iao_charge": -0.45}, {"atom": "Si169", "bonds_angstrom": {"O254": 1.549, "O214": 1.621, "O135": 1.643, "O242": 1.695}, "bond_angles_degrees": [98.7, 100.4, 100.5, 114.2, 114.3, 124.9], "iao_charge": 1.77, "iao_charge_in_the_clean_stack": 1.78}, {"atom": "Hf46", "bonds_angstrom": {"F262": 1.929, "O121": 2.048, "F263": 2.058, "O225": 2.077, "O243": 2.154, "O117": 2.161, "O103": 2.273}, "iao_charge": 1.66, "iao_charge_in_the_clean_stack": 1.56}, {"atom": "Hf44", "bonds_angstrom": {"O250": 1.985, "O97": 2.054, "F263": 2.071, "O126": 2.083, "O103": 2.149, "O119": 2.222, "O242": 2.511}, "iao_charge": 1.6, "iao_charge_in_the_clean_stack": 1.58}, {"atom": "O98", "bonds_angstrom": {"O243": 1.446, "Hf31": 2.2, "Hf37": 2.292}, "bond_angles_degrees": [110.1, 111.3, 121.9], "iao_charge": -0.42, "iao_charge_in_the_clean_stack": -0.8}], "distances_across_the_defect_angstrom": {"Hf46–Hf44": 3.43, "Si169–Hf44": 3.67, "Si169–Hf46": 4.06}, "new_bonds_angstrom": {"Hf44–F263": 2.07, "Hf46–F262": 1.93, "Hf46–F263": 2.06, "O98–O243": 1.45, "O135–Si169": 1.64}, "broken_bonds_angstrom": {"Hf46–O98": 2.99}, "largest_move_of_a_host_atom_angstrom": {"within 5 Å": 1.22, "beyond": 0.33}, "included_correction_for_periodic_images_eV": 0.12}, {"charge": "+1", "net_spin_moment_mu_B": 1, "atoms": [{"atom": "F262", "bonds_angstrom": {"Hf46": 1.929}, "iao_charge": -0.5}, {"atom": "F263", "bonds_angstrom": {"Hf44": 2.059, "Hf46": 2.082}, "bond_angles_degrees": [115.5], "iao_charge": -0.46}, {"atom": "Si169", "bonds_angstrom": {"O254": 1.548, "O214": 1.616, "O135": 1.649, "O242": 1.693}, "bond_angles_degrees": [98.5, 99.7, 101.1, 113.4, 116.7, 123.6], "iao_charge": 1.77, "iao_charge_in_the_clean_stack": 1.78}, {"atom": "Hf46", "bonds_angstrom": {"F262": 1.929, "O121": 2.048, "F263": 2.082, "O243": 2.091, "O225": 2.104, "O117": 2.17, "O103": 2.39}, "iao_charge": 1.66, "iao_charge_in_the_clean_stack": 1.56}, {"atom": "Hf44", "bonds_angstrom": {"O250": 1.995, "F263": 2.059, "O97": 2.059, "O126": 2.077, "O103": 2.145, "O119": 2.234, "O242": 2.502}, "iao_charge": 1.6, "iao_charge_in_the_clean_stack": 1.58}, {"atom": "O243", "bonds_angstrom": {"Hf42": 2.017, "Hf46": 2.091}, "bond_angles_degrees": [139.1], "iao_charge": -0.49, "iao_charge_in_the_clean_stack": -0.71}, {"atom": "O98", "bonds_angstrom": {"Hf31": 2.087, "Hf37": 2.152, "Hf42": 2.244}, "bond_angles_degrees": [105.5, 123.5, 131.0], "iao_charge": -0.69, "iao_charge_in_the_clean_stack": -0.8}], "distances_across_the_defect_angstrom": {"Hf46–Hf44": 3.5, "Si169–Hf44": 3.66, "Si169–Hf46": 4.06}, "new_bonds_angstrom": {"Hf44–F263": 2.06, "Hf46–F262": 1.93, "Hf46–F263": 2.08, "O135–Si169": 1.65}, "broken_bonds_angstrom": {"Hf46–O98": 3.13}, "largest_move_of_a_host_atom_angstrom": {"within 5 Å": 1.09, "beyond": 0.27}, "hirshfeld_spins": {"O243": 0.65, "O98": 0.27}, "hyperfine_couplings_MHz": [{"atom": "O243", "isotope": "O-17", "isotropic": -47.6, "principal_values": [-269.6, 62.5, 64.3]}, {"atom": "O98", "isotope": "O-17", "isotropic": -65.3, "principal_values": [-162.7, -17.1, -16.0]}, {"atom": "F262", "isotope": "F-19", "isotropic": 23.3, "principal_values": [-14.1, -13.2, 97.2]}, {"atom": "Hf46", "isotope": "Hf-177", "isotropic": -15.9, "principal_values": [-16.5, -15.7, -15.4]}], "localised_orbitals": [{"eV": 2.65, "spin": "down", "filling": 0.0, "share_on_the_near_atoms": 0.65, "largest_shares": {"O243": 0.59, "O98": 0.24}}], "included_correction_for_periodic_images_eV": 0.04}, {"charge": "0", "net_spin_moment_mu_B": 0, "atoms": [{"atom": "F262", "bonds_angstrom": {"Hf46": 1.921}, "iao_charge": -0.5}, {"atom": "F263", "bonds_angstrom": {"Hf44": 2.041, "Hf46": 2.161}, "bond_angles_degrees": [130.2], "iao_charge": -0.48}, {"atom": "Si169", "bonds_angstrom": {"O254": 1.549, "O214": 1.613, "O135": 1.648, "O242": 1.687}, "bond_angles_degrees": [99.5, 99.7, 101.7, 111.6, 119.2, 121.8], "iao_charge": 1.78, "iao_charge_in_the_clean_stack": 1.78}, {"atom": "Hf46", "bonds_angstrom": {"F262": 1.921, "O243": 1.937, "O121": 2.069, "O225": 2.095, "F263": 2.161, "O117": 2.248}, "iao_charge": 1.65, "iao_charge_in_the_clean_stack": 1.56}, {"atom": "Hf44", "bonds_angstrom": {"O250": 2.017, "F263": 2.041, "O126": 2.08, "O103": 2.082, "O97": 2.089, "O119": 2.252, "O242": 2.498}, "iao_charge": 1.62, "iao_charge_in_the_clean_stack": 1.58}, {"atom": "O98", "bonds_angstrom": {"Hf31": 2.026, "Hf37": 2.077, "Hf42": 2.243}, "bond_angles_degrees": [107.0, 125.1, 127.6], "iao_charge": -0.77, "iao_charge_in_the_clean_stack": -0.8}, {"atom": "O103", "bonds_angstrom": {"Hf40": 2.021, "Hf35": 2.036, "Hf44": 2.082}, "bond_angles_degrees": [107.3, 117.0, 118.9], "iao_charge": -0.74, "iao_charge_in_the_clean_stack": -0.76}], "distances_across_the_defect_angstrom": {"Si169–Hf44": 3.65, "Hf46–Hf44": 3.81, "Si169–Hf46": 4.19}, "new_bonds_angstrom": {"Hf44–F263": 2.04, "Hf46–F262": 1.92, "Hf46–F263": 2.16, "O135–Si169": 1.65}, "broken_bonds_angstrom": {"Hf46–O98": 3.09, "Hf46–O103": 3.03}, "largest_move_of_a_host_atom_angstrom": {"within 5 Å": 1.07, "beyond": 0.32}, "included_correction_for_periodic_images_eV": 0.0, "near_atoms_angstrom": {"F263": [0.87, -0.04, -0.36], "Hf46": [-1.04, -0.9, -0.89], "F262": [-1.51, -0.02, 0.74], "O254": [0.32, 1.4, 1.93], "O225": [0.01, -2.46, 0.04], "O214": [0.02, 2.59, -0.51], "Si169": [0.85, 2.4, 0.86], "O121": [-1.8, 0.72, -1.92], "Hf44": [2.57, 0.18, -1.47], "O242": [2.36, 1.95, 0.28], "O103": [1.08, -0.12, -2.9], "Si162": [0.21, 0.39, 3.18], "O235": [0.77, -1.1, 2.97], "O243": [-2.56, -2.08, -0.64], "O117": [-0.35, -2.22, -2.57], "O126": [2.59, -1.86, -1.84], "O210": [-1.35, 0.24, 3.56], "O119": [2.0, 2.13, -2.45], "O250": [3.89, -0.33, -0.03], "O241": [-3.37, 2.31, 0.18], "O135": [1.15, 3.98, 1.23], "Hf35": [0.53, 1.44, -4.09], "Hf40": [1.48, -1.88, -3.81], "O98": [-2.97, -1.57, -3.21], "O197": [-4.76, -0.23, 0.05], "Hf37": [-3.02, 0.45, -3.69], "Hf42": [-4.31, -1.86, -1.44], "O97": [3.89, 0.54, -3.05], "Hf31": [-1.77, -2.95, -4.09]}}], "higher_forms_with_the_passivant": {"charge +1": {"r²SCAN": [{"eV_higher": 0.74, "net_spin_moment_mu_B": 1, "new_bonds_angstrom": {"Hf44–F262": 2.09, "Hf46–F262": 2.15, "Si169–F263": 1.58}}]}, "charge 0": {"HSE06": [{"eV_higher": 0.15, "net_spin_moment_mu_B": 0, "new_bonds_angstrom": {"Hf44–F262": 2.18, "Hf46–F262": 2.48, "Hf46–F263": 2.28, "Si169–F262": 1.69, "Si169–F263": 1.74}}], "r²SCAN": [{"eV_higher": 0.14, "net_spin_moment_mu_B": 0, "new_bonds_angstrom": {"Hf44–F262": 2.18, "Hf46–F262": 2.47, "Hf46–F263": 2.27, "Si169–F262": 1.69, "Si169–F263": 1.75}}, {"eV_higher": 0.62, "net_spin_moment_mu_B": 0, "new_bonds_angstrom": {"Hf44–F262": 2.08, "Hf46–F262": 2.12, "Si169–F263": 1.56}}]}}, "run_times": ["r²SCAN relaxation in our DFT code (261 atoms): 95 s on 16 vCPUs (AMD EPYC).", "search of the defect's forms with the learned potential PET-MAD, 6 runs (260 to 262 atoms): 298 to 794 s each on 16 vCPUs (AMD EPYC).", "r²SCAN single point with a search for lower states in our DFT code (261 atoms): 261 s on 16 vCPUs (AMD EPYC).", "r²SCAN rough single points on the proposed forms in our DFT code, 10 runs (260 to 262 atoms): 63 to 708 s each on 16 vCPUs (AMD EPYC, AMD EPYC 9755, Intel Xeon).", "r²SCAN relaxation in our DFT code, 79 runs (260 to 262 atoms): 13 to 55 s each on one H100.", "relaxations with a learned potential, and not DFT, 19 runs (260 to 262 atoms): 4 to 21 s each on one shared H100.", "r²SCAN single point with a search for lower states in our DFT code, 13 runs (260 to 262 atoms): 17 to 27 s each on one H100.", "HSE06 relaxation in our DFT code (261 atoms): 481 s on 32 vCPUs (AMD EPYC).", "HSE06 single point with a search for lower states in our DFT code (261 atoms): 63 s on one H200.", "HSE06 relaxation in our DFT code, 14 runs (260 to 262 atoms): 19 to 43 s each on one H100.", "HSE06 single point with a search for lower states in our DFT code, 11 runs (260 to 262 atoms): 53 to 64 s each on one H100.", "HISS single point with a search for lower states in our DFT code, 8 runs (260 to 262 atoms): 67 to 83 s each on one H100.", "HISS single point with a search for lower states in our DFT code (261 atoms): 75 s on one H200.", "TASK single point with a search for lower states in our DFT code, 8 runs (260 to 262 atoms): 18 to 29 s each on one H100.", "TASK single point with a search for lower states in our DFT code (261 atoms): 414 s on 16 vCPUs (AMD EPYC)."]}